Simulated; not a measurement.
{"formula": "Sr3(AsO4)2", "space_group": "R-3m", "property": "surface energy and band edges", "of": {"face": "(1 0 -1 1)", "termination": "half a plane of Sr, with Sr at 0.96 Å and O at 1.11 Å beneath it as cut"}, "method": {"name": "r²SCAN on a slab, with HSE06 for the band edges that are marked so", "program": "dft", "known_error": "In our tests on ten faces, ionisation energies were on average 0.4 eV off in HSE06 and 0.8 in r²SCAN, and up to 1.1 and 1.7 too low (MgO), and seven faces' affinities 0.3 and 0.4 eV off on average, and up to 0.9 and 1.2; the surface energy is untested."}, "notes": ["The band edges are the crystal's own, and leave out the face's states in the gap.", "The cut leaves half of one plane on each side, and a face that ends in a whole plane can have very different values.", "The slab is bare and stoichiometric. A learned potential (PET-OMat) chose its cut and starting positions, from which r²SCAN relaxed it, with its middle held. A reconstruction may have been missed.", "The remaining notes are on the crystal's structure and ground state.", "The gap in r²SCAN is typically 20 to 30% too narrow, by our tests."], "caution": "The crystal's structure or ground state is in some doubt; see the notes after the results.", "structure": {"cell": {"a": 5.588, "c": 20.064}, "sites": [["Sr", "3a", 0, 0, 0], ["Sr", "6c", 0, 0, 0.2033], ["As", "6c", 0, 0, 0.4062], ["O", "6c", 0, 0, 0.3226], ["O", "18h", 0.1649, 0.8351, 0.5656]], "relaxed_in": "r²SCAN", "starting_structure": "a calculated one from the Materials Project", "slab": {"atoms": 130, "thickness_A": 23.5, "surface_cell": {"a": 7.43, "b": 10.84, "gamma": 107.3}}}, "values": {"surface_energy_J_per_m2": 0.77, "ionisation_energy_eV": 5.25, "electron_affinity_eV": 0.22, "ionisation_energy_hse06_eV": 6.06, "electron_affinity_hse06_eV": -0.09, "filled_surface_states_above_valence_top_eV": 0.28, "tensile_surface_stress_averaged_over_directions_N_per_m": 0.3, "outer_atoms_move_out_from_slab_middle_A": {"Sr": -0.57}}, "ground_state": {"method": "r²SCAN", "program": "dft", "energy_above_hull_meV_per_atom": 0, "magnetic_order": "none"}, "notes_on_the_results": {"notes": ["The cut breaks 23.4 Sr–O (2.60 to 2.85 Å) bonds per nm², besides 7.8 Sr–O (3.23 Å) contacts, for the two new faces together.", "The remaining notes are on the crystal's structure and ground state.", "Learned potentials relaxed some other structures of this formula and put them higher, and DFT didn't calculate them, so one may still be lower."]}, "run_times": {"this_property": ["The learned potential PET-OMat, first guess at the structure, which DFT may not use (13 atoms): 6 s on 4 vCPUs (Intel Xeon).", "The learned potential PET-OMat, screening and relaxations of candidate slabs, 3 runs (at most 128 atoms): from 2.9 min (1 face) to 13 min (14 faces) on 16 vCPUs (AMD EPYC), summing to 20 min.", "r²SCAN relaxation in a fixed cell (26 atoms, 9 k-points, cell with vacuum, 6 steps): 20 s on 4 vCPUs (Intel Xeon 6975P-C).", "r²SCAN single point, 2 runs: 3 s (13 atoms, 4×4×4 k-mesh) and 22 s (26 atoms, 16 k-points, cell with vacuum) on 4 vCPUs (Intel Xeon 6975P-C).", "r²SCAN relaxation in a fixed cell, 5 runs (cell with vacuum): from 13 s (39 atoms, 9 k-points, 5 steps) to 3.1 min (130 atoms, 6 k-points, 6 steps) on 16 vCPUs, summing to 9.7 min.", "r²SCAN single point, 7 runs (cell with vacuum): from 23 s (78 atoms, 6 k-points) to 2.9 min (130 atoms, 8 k-points) on 16 vCPUs, summing to 6.0 min.", "r²SCAN single point, 3 runs (26 atoms): from 27 s (36 k-points) to 34 s (48 k-points) on 4 vCPUs (Intel Xeon), summing to 90 s.", "r²SCAN single point with band energies, 3 runs (cell with vacuum): from 77 s (39 atoms, 16 k-points, bands at 38 k-points) to 3.8 min (130 atoms, 8 k-points, bands at 22 k-points) on 16 vCPUs, summing to 8.2 min.", "r²SCAN single point with band energies, 2 runs (13 atoms, bands at 1 k-point): 7 s (36 k-points) and 8 s (49 k-points) on 4 vCPUs (Intel Xeon).", "HSE06 single point with band energies (13 atoms, 36 k-points, bands at 1 k-point): 15 s on 16 vCPUs (Intel Xeon).", "HSE06 single point, 3 runs (cell with vacuum): from 56 s (26 atoms, 9 k-points) to 4.1 min (78 atoms, 4 k-points) on 16 vCPUs (Intel Xeon), summing to 7.0 min.", "Together these used 14 vCPU-hours.", "These runs were for 3 cuts of its faces together."]}}